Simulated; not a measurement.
{"formula": "C11H16O5", "space_group": "P-1", "property": "Bader charges", "method": {"name": "r²SCAN+rVV10, with Bader's analysis of the density", "program": "our DFT code", "known_error": "In our tests on over 100 crystals, our DFT code's and VASP's mean charges of an element differed by 0.01 e in the median, and by about 0.3 e at most, in perchlorates, where our DFT code's match a calculation with all the electrons."}, "notes": ["Sites are numbered by element in the order of the structure's list, and are given only where an element's atoms differ by 0.05 e or more.", "A Bader charge is not an oxidation state: in a salt it's usually smaller, and in an alloy it also counts how the atoms share the space.", "Our own script averages the atoms' charges, and gives any maximum of the density on a bond between two like atoms of a non-metal or metalloid to those atoms.", "The remaining notes are on the crystal's structure and ground state.", "In a crystal of molecules, the gap in r²SCAN+rVV10 was typically 35 to 45% narrower than by G₀W₀ in our tests."], "values": {"mean_charges_e": {"C": 0.45, "H": 0.05, "O": -1.16}, "charges_of_unlike_sites_e": {"C1": 0.47, "C2": 0.01, "C3": 1.02, "C4": 0.03, "C5": -0.01, "C6": 1.63, "C7": 0.49, "C8": 0.42, "C9": -0.05, "C10": 1.0, "C11": -0.01, "H1": 0.06, "H2": 0.06, "H3": 0.07, "H4": 0.02, "H5": 0.02, "H6": 0.07, "H7": 0.05, "H8": 0.02, "H9": 0.08, "H10": 0.06, "H11": 0.11, "H12": 0.05, "H13": 0.06, "H14": 0.01, "H15": 0.05, "H16": 0.04, "O1": -1.2, "O2": -1.15, "O3": -1.11, "O4": -1.11, "O5": -1.24}, "mean_basin_volumes_Å3": {"C": 7.3, "H": 6.4, "O": 14.7}}, "structure": {"cell": {"a": 7.787, "b": 8.056, "c": 9.343, "alpha": 109.18, "beta": 107.93, "gamma": 93.87}, "sites": [["C", "2i", 0.0123, 0.1176, 0.2123], ["C", "2i", 0.0448, 0.7155, 0.8208], ["C", "2i", 0.0714, 0.1798, 0.3937], ["C", "2i", 0.1232, 0.4372, 0.2581], ["C", "2i", 0.2278, 0.4682, 0.4361], ["C", "2i", 0.2479, 0.4206, 0.1592], ["C", "2i", 0.259, 0.2962, 0.4723], ["C", "2i", 0.2582, 0.3493, 0.8972], ["C", "2i", 0.2742, 0.8963, 0.3126], ["C", "2i", 0.3198, 0.0565, 0.2698], ["C", "2i", 0.4649, 0.035, 0.1921], ["H", "2i", 0.0721, 0.5604, 0.2567], ["H", "2i", 0.1018, 0.7493, 0.951], ["H", "2i", 0.1017, 0.9967, 0.8492], ["H", "2i", 0.1523, 0.6769, 0.7705], ["H", "2i", 0.1481, 0.5364, 0.5077], ["H", "2i", 0.1618, 0.283, 0.7738], ["H", "2i", 0.1808, 0.9158, 0.3806], ["H", "2i", 0.2094, 0.7796, 0.2012], ["H", "2i", 0.311, 0.3309, 0.6029], ["H", "2i", 0.3248, 0.4817, 0.9152], ["H", "2i", 0.3606, 0.5564, 0.4811], ["H", "2i", 0.3636, 0.2704, 0.9237], ["H", "2i", 0.3991, 0.8681, 0.386], ["H", "2i", 0.4196, 0.9139, 0.0834], ["H", "2i", 0.4066, 0.9732, 0.7229], ["H", "2i", 0.488, 0.1512, 0.1603], ["O", "2i", 0.0331, 0.8316, 0.5351], ["O", "2i", 0.1509, 0.362, 0.9997], ["O", "2i", 0.162, 0.0808, 0.1563], ["O", "2i", 0.3915, 0.2162, 0.4096], ["O", "2i", 0.4135, 0.4659, 0.2136]], "relaxed_in": "r²SCAN+rVV10", "starting_structure": "a measured one from the Crystallography Open Database"}, "ground_state": {"method": "r²SCAN+rVV10", "program": "our DFT code", "energy_above_hull_meV_per_atom": 198, "magnetic_order": "none"}, "notes_on_the_results": {"notes": ["The remaining notes are on the crystal's structure and ground state.", "Its volume ends 5% smaller than in the measured structure from which it began. The calculation leaves out thermal and zero-point expansion."]}, "run_times": {"this_property": ["Our DFT code, r²SCAN+rVV10 single point with Bader charges (64 atoms, 96 k-points): 67 s on 16 vCPUs (Intel Xeon)."]}}